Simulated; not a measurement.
{"formula": "Y7Ir2Te2", "space_group": "Imm2", "property": "plasma frequency and Fermi velocity", "method": {"name": "r²SCAN", "program": "The DFT code and BoltzTraP2 26.3.1", "known_error": "In our tests on 28 metals, its plasma frequencies missed the measured ones by 13% in the median and were mostly too high, most of all in the magnets Fe and FeSn, at 1.7 and 2.6 times the measured."}, "notes": ["BoltzTraP2 interpolated the bands from 920 irreducible k-points. The sums over the Fermi surface are at 300 K, without spin–orbit coupling. The plasma frequency is Drude's, unscreened. All electrons are taken to have one mean free path λ, which isn't calculated. Correlations that make electrons heavier are left out."], "values": {"plasma_frequency_eV": 1.37, "rms_fermi_velocity_1e5_m_per_s": 1.82, "resistivity_times_mean_free_path_1e-16_ohm_m2": 52.3, "lowest_plasma_frequency_eV": 0.81, "highest_plasma_frequency_eV": 1.96, "resistivity_times_mean_free_path_along_best_axis_1e-16_ohm_m2": 28.3, "resistivity_times_mean_free_path_along_worst_axis_1e-16_ohm_m2": 115}, "structure": {"cell": {"a": 3.969, "b": 15.741, "c": 9.519}, "sites": [["Y", "2a", 0, 0, 0], ["Y", "4d", 0, 0.1305, 0.4135], ["Y", "4d", 0, 0.3141, 0.6241], ["Y", "4d", 0, 0.3547, 0.2677], ["Ir", "4d", 0, 0.2392, 0.9247], ["Te", "2a", 0, 0, 0.6615], ["Te", "2b", 0, 0.5, 0.759]], "relaxed_in": "r²SCAN", "starting_structure": "a calculated one, made by putting other elements into a structure from the Materials Project or the Crystallography Open Database and relaxing it with the learned potential PET-OMat"}, "ground_state": {"method": "r²SCAN", "program": "dft", "energy_above_hull_meV_per_atom": 0, "magnetic_order": "none"}, "notes_on_the_results": {"notes": ["The plasma frequency is 1.96 eV along a, 1.06 along c and 0.81 along b, with a root mean square of 1.37. On their own k-mesh, these sums have 0.59 states per eV and atom at the Fermi level.", "The resistivity times λ is 28.3 × 10⁻¹⁶ Ω m² along a, 74.8 along c and 115 along b, with a harmonic mean of 52.3."]}, "run_times": {"this_property": ["r²SCAN single point with band energies, 7 runs (11 atoms, 160 k-points): from 16 s (bands at 60 k-points) to 80 s (bands at 920 k-points) on 16 vCPUs (AMD EPYC), summing to 4.4 min.", "BoltzTraP2, band interpolation and Boltzmann transport, 4 runs (11 atoms): from 4 s (7 bands, 60 irreducible k-points) to 7 s (8 bands, 920 irreducible k-points) on 4 vCPUs (AMD EPYC), summing to 19 s.", "Together these used 72 vCPU-minutes."]}}